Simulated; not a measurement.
{"formula": "C20H24Mo2N2O8", "space_group": "P-1", "property": "electric field gradients and quadrupole couplings", "method": {"name": "r²SCAN+rVV10", "program": "dft", "known_error": "In our tests on 74 crystals, 83 quadrupole couplings of various elements lay typically 10% from the measured ones, and within 25% four times in five, though small ones can be far off."}, "notes": ["The gradients are for atoms at rest. Vzz is the tensor's principal value of largest size. A coupling is the size of eQVzz/h, for the isotope's tabulated quadrupole moment Q (Stone, IAEA, INDC(NDS)-0833, 2021). A site's number counts its element's sites in the structure's order.", "Our tests had no ²H, and no ¹⁴N in a molecule. Where water or a CH₃, NH₃ or NH₄ group turns, a measured coupling is an average, and can be far smaller.", "The remaining notes are on the crystal's structure and ground state.", "The gap in r²SCAN+rVV10 is typically 20 to 30% too narrow, by our tests."], "caution": "Some of these results are doubtful; see the notes after them.", "values": {"sites": {"N": {"Vzz_1e21_V_per_m2": -8.56, "asymmetry": 0.27, "Vzz_axis": "at 59° to its shortest bond (to C)", "isotope": "14N", "quadrupole_coupling_size_MHz": 4.23, "highest_NQR_line_MHz": 3.46}, "H1": {"Vzz_1e21_V_per_m2": 2.82, "asymmetry": 0.06, "isotope": "2H", "quadrupole_coupling_size_MHz": 0.195, "highest_NQR_line_MHz": 0.149}, "H2": {"Vzz_1e21_V_per_m2": 2.78, "asymmetry": 0.08, "isotope": "2H", "quadrupole_coupling_size_MHz": 0.192, "highest_NQR_line_MHz": 0.148}, "H3": {"Vzz_1e21_V_per_m2": 2.77, "asymmetry": 0.01, "isotope": "2H", "quadrupole_coupling_size_MHz": 0.192, "highest_NQR_line_MHz": 0.144}, "H4": {"Vzz_1e21_V_per_m2": 2.72, "asymmetry": 0.03, "isotope": "2H", "quadrupole_coupling_size_MHz": 0.188, "highest_NQR_line_MHz": 0.143}, "H5": {"Vzz_1e21_V_per_m2": 2.75, "asymmetry": 0.07, "isotope": "2H", "quadrupole_coupling_size_MHz": 0.19, "highest_NQR_line_MHz": 0.146}, "H6": {"Vzz_1e21_V_per_m2": 2.81, "asymmetry": 0.03, "isotope": "2H", "quadrupole_coupling_size_MHz": 0.194, "highest_NQR_line_MHz": 0.147}, "H7": {"Vzz_1e21_V_per_m2": 2.82, "asymmetry": 0.03, "isotope": "2H", "quadrupole_coupling_size_MHz": 0.195, "highest_NQR_line_MHz": 0.148}, "H8": {"Vzz_1e21_V_per_m2": 2.77, "asymmetry": 0.02, "isotope": "2H", "quadrupole_coupling_size_MHz": 0.192, "highest_NQR_line_MHz": 0.145}, "H9": {"Vzz_1e21_V_per_m2": 2.81, "asymmetry": 0.04, "isotope": "2H", "quadrupole_coupling_size_MHz": 0.194, "highest_NQR_line_MHz": 0.148}, "H10": {"Vzz_1e21_V_per_m2": 2.8, "asymmetry": 0.07, "isotope": "2H", "quadrupole_coupling_size_MHz": 0.194, "highest_NQR_line_MHz": 0.149}, "H11": {"Vzz_1e21_V_per_m2": 2.75, "asymmetry": 0.01, "isotope": "2H", "quadrupole_coupling_size_MHz": 0.19, "highest_NQR_line_MHz": 0.143}, "H12": {"Vzz_1e21_V_per_m2": 2.71, "asymmetry": 0.02, "isotope": "2H", "quadrupole_coupling_size_MHz": 0.187, "highest_NQR_line_MHz": 0.141}, "Mo": {"Vzz_1e21_V_per_m2": 6.27, "asymmetry": 0.33, "isotope": "95Mo", "quadrupole_coupling_size_MHz": 3.34, "highest_NQR_line_MHz": 0.981}, "C1": {"Vzz_1e21_V_per_m2": 3.02, "asymmetry": 0.63}, "C2": {"Vzz_1e21_V_per_m2": 3.11, "asymmetry": 0.66}, "C3": {"Vzz_1e21_V_per_m2": 2.87, "asymmetry": 0.08}, "C4": {"Vzz_1e21_V_per_m2": -0.91, "asymmetry": 0.93}, "C5": {"Vzz_1e21_V_per_m2": 0.85, "asymmetry": 0.46}, "C6": {"Vzz_1e21_V_per_m2": 2.97, "asymmetry": 0.05}, "C7": {"Vzz_1e21_V_per_m2": 3.69, "asymmetry": 0.24}, "C8": {"Vzz_1e21_V_per_m2": 2.86, "asymmetry": 0.86}, "C9": {"Vzz_1e21_V_per_m2": 2.89, "asymmetry": 0.87}, "C10": {"Vzz_1e21_V_per_m2": -0.83, "asymmetry": 0.78}, "O1": {"Vzz_1e21_V_per_m2": -11.0, "asymmetry": 0.73, "isotope": "17O", "quadrupole_coupling_size_MHz": 6.78, "highest_NQR_line_MHz": 1.88}, "O2": {"Vzz_1e21_V_per_m2": -10.9, "asymmetry": 0.77, "isotope": "17O", "quadrupole_coupling_size_MHz": 6.75, "highest_NQR_line_MHz": 1.86}, "O3": {"Vzz_1e21_V_per_m2": -11.1, "asymmetry": 0.78, "isotope": "17O", "quadrupole_coupling_size_MHz": 6.87, "highest_NQR_line_MHz": 1.88}, "O4": {"Vzz_1e21_V_per_m2": -11.3, "asymmetry": 0.75, "isotope": "17O", "quadrupole_coupling_size_MHz": 6.99, "highest_NQR_line_MHz": 1.93}}}, "structure": {"cell": {"a": 7.73, "b": 8.076, "c": 9.647, "alpha": 74.26, "beta": 71.12, "gamma": 73.58}, "sites": [["N", "2i", 0.0624, 0.2351, 0.2062], ["H", "2i", 0.0607, 0.6585, 0.9669], ["H", "2i", 0.1605, 0.1323, 0.3927], ["H", "2i", 0.0774, 0.6194, 0.1996], ["H", "2i", 0.1091, 0.0414, 0.7074], ["H", "2i", 0.147, 0.7817, 0.4272], ["H", "2i", 0.2278, 0.53, 0.3166], ["H", "2i", 0.1768, 0.2432, 0.6257], ["H", "2i", 0.2926, 0.4673, 0.141], ["H", "2i", 0.3231, 0.0476, 0.5635], ["H", "2i", 0.3762, 0.5562, 0.806], ["H", "2i", 0.4167, 0.3682, 0.4683], ["H", "2i", 0.4802, 0.6719, 0.3841], ["Mo", "2i", 0.3883, 0.0852, 0.0586], ["C", "2i", 0.0376, 0.2032, 0.3538], ["C", "2i", 0.0858, 0.68, 0.8467], ["C", "2i", 0.1335, 0.7468, 0.5465], ["C", "2i", 0.2246, 0.5759, 0.1995], ["C", "2i", 0.2305, 0.1024, 0.6597], ["C", "2i", 0.2618, 0.6238, 0.7558], ["C", "2i", 0.2881, 0.6576, 0.6014], ["C", "2i", 0.3224, 0.7258, 0.1294], ["C", "2i", 0.3305, 0.0716, 0.7765], ["C", "2i", 0.4761, 0.5997, 0.4984], ["O", "2i", 0.2452, 0.8754, 0.1646], ["O", "2i", 0.2523, 0.1484, 0.8871], ["O", "2i", 0.509, 0.0329, 0.236], ["O", "2i", 0.4837, 0.6996, 0.0369]], "relaxed_in": "r²SCAN+rVV10", "starting_structure": "a measured one from the Crystallography Open Database"}, "ground_state": {"method": "r²SCAN+rVV10", "program": "dft", "energy_above_hull_meV_per_atom": 174, "magnetic_order": "none"}, "notes_on_the_results": {"notes": ["By Löwdin's projections, N's p orbital along the axis of Vzz holds 1.59 electrons, and the two across it 1.16 each on average. These counts move charge from anions to cations, so they compare only between sites with like neighbours, and to about 0.03 electron. In our tests such counts followed large changes of a gradient, but not always those of about 10%.", "Where the asymmetry is near 1, Vzz's sign and axis say little.", "The remaining notes are on the crystal's structure and ground state.", "Its volume ends 8% smaller than in the measured structure from which it began. The calculation leaves out thermal and zero-point expansion."]}, "run_times": {"this_property": ["r²SCAN+rVV10 single point with electric field gradients (56 atoms, 80 k-points): 30 s on 16 vCPUs (AMD EPYC).", "r²SCAN+rVV10 single point (56 atoms, 80 k-points): 55 s on 16 vCPUs (AMD EPYC).", "Together these used 23 vCPU-minutes."]}}